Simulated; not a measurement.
{"material": "Hf0.5Zr0.5O2 with B on 12.5% of the cation sites and compensating vacancies on 3.12% of the O sites, stress-free", "series": ["Hf0.5Zr0.5O2 with 4 X on cation sites and 2 anion vacancies, in a cell of 32 formula units, stress-free: the element X changes", "Hf0.5Zr0.5O2 with 2n B on cation sites and n anion vacancies, in a cell of 32 formula units, stress-free: the number n changes", "Fluorite oxides with 4 B on cation sites and 2 anion vacancies, in a cell of 32 formula units, stress-free: the host changes"], "method": "Plane-wave PAW DFT in our DFT code, with static nuclei, in a neutral periodic cell of 32 formula units, Hf14Zr14B4O62. Structures were searched with the learned potential PET-MAD, which also proposed the steps, and relaxed on r²SCAN+rVV10's forces at the k-point (¼, ¼, ¼). Values in r²SCAN, PBEsol and LDA are each relaxed again in that functional, on its own lattice, and HSE06's are single points on the r²SCAN+rVV10 structures. Energies, gaps and charges are taken on four k-points that include Γ, after a search for lower electronic states, which also tries spin in the main method, and in the others if the gap is narrow. A gap is between the last filled and the first empty level there, a defect's included. The smooth cutoff is centred at 570 eV, or 510 eV in HSE06. The cell's edges are free and its angles held. The polar phase's long axis is a, its polar and spacer layers alternate along b, and its polar axis is c. Space groups are those of the pure oxides. The starting state was tested for a plateau by relaxing its atoms further, towards 0.001 eV/Å, and then its cell if they moved, and any fall of over 0.5 meV per formula unit was kept. The reversed states and any minimum on a route weren't tested so. The cations are in one fixed quasi-random arrangement. Coordinations are Hoppe's effective ones, with their weighted bond lengths. The dopants' and vacancies' sites aren't searched again in the reversed state, so it can differ in energy. Uniform reversal is a climbing elastic band on which the rows of anions along c are held in step, as is the ions' net shift along a and b. The atoms are otherwise free. A barrier is its top over the starting state. That top wasn't tested for a second unstable direction, so a lower way may lie beside it. The polarisation is half the charge that a reversal moves along c, by Berry phases. Those phases, and the images' and the reversed state's energies, are at (¼, ¼, ¼). The steepest slope is the field along c at which the band's own path would run downhill throughout. Nothing is relaxed in a field, so it only estimates the intrinsic coercive field. Real films switch by nuclei and moving walls, at lower fields. The free path holds no atoms, and its barrier depends on the cell's size. It was searched with PET-MAD, on which its way between the saddles rests. The other methods have only the saddle that is highest in the main one.", "known_errors": ["The checks against measurements give mean differences, for r²SCAN+rVV10 unless another method is named. Our marks were set beforehand. A value's is in brackets, and changes between compositions or stresses have to be within 50% of their size, with 80% going the right way.", "The polarisation by the tetragonal route, against spontaneous ones inferred from Y-doped HfO2 films: 12% off on 3 values (mark 20%). This met our marks.", "That polarisation, against √3 times the remanent one of (111) HfO2 films with Ce, Y or Zr: 2.1 times as large on 5 values (mark 20%); the changes are 46% off; 2 of 2 go the right way. This missed our marks. A remanent value counts only the part of a film that is polar and switches.", "The steepest slope of a uniform reversal's energy against its polarisation, on the route where it's least, against the coercive fields along c of (111) HfO2 films with Ce, Y or Zr: 7.7 times as large on 5 values (mark 50%). This missed our marks. Films switch by nuclei and moving walls.", "Barriers have no measured values. Other dopants weren't checked, nor the effects of vacancies or strain.", "VASP's r²SCAN+rVV10 differs by 4% on 22 barriers (of 74 meV per formula unit on average).", "In undoped crystals, on 24 barriers (of 106 meV per formula unit on average), the differences from the RPA are 5% for r²SCAN+rVV10, 7% for r²SCAN, 5% for PBEsol, 9% for LDA and 12% for HSE06.", "The free path is searched twice, the second time harder, and the lower sound one is kept. ", "Our DFT code warns that the Berry phases' mesh is coarse, but 2×2×4 k-points changed 15 polarisations by 0.3% at most.", "Another quasi-random arrangement of the dopants changed 48 uniform barriers by 11% on average, and 37 meV per formula unit at most."], "starting_state": {"r²SCAN+rVV10": {"a_b_c_A": [5.23, 5.097, 5.011], "volume_per_cation_site_A3": 33.39, "by_element": {"B": {"coordination": 3.0, "bond_A": 1.384, "bader_charge_e": 2.42}, "Hf": {"coordination": 6.5, "bond_A": 2.124, "bader_charge_e": 2.73}, "Zr": {"coordination": 6.5, "bond_A": 2.133, "bader_charge_e": 2.68}, "O": {"coordination": 2.8, "bond_A": 1.979, "bader_charge_e": -1.38}}, "mean_anion_shifts_from_fluorite_A": {"tetragonal_along_a": 0.329, "polar_along_c": 0.212, "antipolar_along_c": 0.23}}, "gap_eV": {"r²SCAN+rVV10": 4.05, "HSE06": 5.17}}, "uniform_reversal": {"by the tetragonal structure": {"motion": "The threefold oxygens go back through their fluorite sites, and the same layers end polar.", "barrier_meV_per_formula_unit": {"r²SCAN+rVV10": 101.2, "r²SCAN": 100.7, "PBEsol": 98.4, "LDA": 93.9, "HSE06": 102.6}, "polarisation_uC_per_cm2": {"r²SCAN+rVV10": 41.1, "r²SCAN": 39.1, "PBEsol": 41.0, "LDA": 41.7}, "reversed_state's_energy_meV_per_formula_unit": {"r²SCAN+rVV10": 12.5, "r²SCAN": 12.2, "PBEsol": 12.6, "LDA": 14.1}, "no_field": "In r²SCAN+rVV10, r²SCAN, PBEsol and LDA the band takes another way, or is too irregular for one.", "r²SCAN+rVV10": {"tetragonal_minimum": "none, so the band may pass by other structures", "anions'_mean_travel_against_the_cations_A": 0.452, "effective_charge_of_an_anion_over_that_travel_e": -1.96, "images": {"charge_switched_uC_per_cm2": [0.0, 4.5, 10.5, 13.7, 16.2, 18.2, 23.6, 28.0, 32.4, 38.9, 48.5, 59.1, 59.7, 64.7, 65.7, 64.2, 69.9, 74.9, 76.9, 79.2, 82.3], "energy_meV_per_formula_unit": [0.0, 9.7, 58.4, 55.0, 46.0, 46.6, 47.5, 64.8, 101.3, 86.6, 84.3, 77.4, 72.6, 89.6, 38.9, 24.5, 26.3, 22.3, 29.1, 43.3, 23.7, 12.5], "largest_force_left_eV_per_A": 0.61}}, "top": {"r²SCAN+rVV10": {"a_b_c_A": [5.212, 5.108, 5.026], "volume_per_cation_site_A3": 33.45, "by_element": {"B": {"coordination": 2.7, "bond_A": 1.356, "bader_charge_e": 2.41}, "Hf": {"coordination": 6.4, "bond_A": 2.124, "bader_charge_e": 2.73}, "Zr": {"coordination": 6.4, "bond_A": 2.134, "bader_charge_e": 2.69}, "O": {"coordination": 2.8, "bond_A": 1.989, "bader_charge_e": -1.38}}, "mean_anion_shifts_from_fluorite_A": {"tetragonal_along_a": 0.293, "polar_along_c": 0.056, "antipolar_along_c": 0.083}}, "gap_eV": {"r²SCAN+rVV10": 4.39, "HSE06": 5.52}}}, "with the layers changing roles": {"motion": "The spacer layers turn polar as the polar ones turn into spacers. Halfway is the Pbcn structure, or the tetragonal one where the antipolar shift vanishes.", "no_band_to_a_reversed_state": "In r²SCAN+rVV10 the reversed state relaxed to a structure nearer to the tetragonal phase. It ended 0.48 Å rms from the pure tetragonal phase, with 8 atoms over 0.7 Å from its sites, and 25% of the way to the monoclinic phase."}, "across the cation planes": {"motion": "The threefold oxygens go on through a plane of cations, by the Pbcm structure. That moves charge the opposite way to the other two routes.", "barrier_meV_per_formula_unit": {"r²SCAN+rVV10": 221.3, "r²SCAN": 228.7, "LDA": 228.7, "HSE06": 246.4}, "polarisation_uC_per_cm2": {"r²SCAN+rVV10": 79.1, "r²SCAN": 79.8, "PBEsol": 79.0, "LDA": 79.7}, "steepest_slope_as_a_field_there_and_back_MV_per_cm": {"r²SCAN+rVV10": [40.0, 44.4]}, "reversed_state's_energy_meV_per_formula_unit": {"r²SCAN+rVV10": -7.4, "r²SCAN": -6.8, "PBEsol": -6.0, "LDA": -5.3}, "no_field": "In r²SCAN, PBEsol and LDA the band takes another way, or is too irregular for one.", "r²SCAN+rVV10": {"anions'_mean_travel_against_the_cations_A": 0.846, "effective_charge_of_an_anion_over_that_travel_e": -2.01, "images": {"charge_switched_uC_per_cm2": [0.0, 7.6, 17.9, 29.3, 44.4, 60.4, 79.7, 97.7, 115.0, 129.9, 140.4, 146.7, 153.1, 158.1], "energy_meV_per_formula_unit": [0.0, 10.9, 89.7, 98.2, 165.9, 215.1, 221.3, 188.9, 142.8, 101.0, 94.4, 42.7, -2.0, -7.4], "largest_force_left_eV_per_A": 0.08}}, "top": {"r²SCAN+rVV10": {"a_b_c_A": [5.288, 4.984, 5.01], "volume_per_cation_site_A3": 33.01, "by_element": {"B": {"coordination": 2.5, "bond_A": 1.324, "bader_charge_e": 2.39}, "Hf": {"coordination": 6.1, "bond_A": 2.11, "bader_charge_e": 2.71}, "Zr": {"coordination": 6.2, "bond_A": 2.126, "bader_charge_e": 2.67}, "O": {"coordination": 2.8, "bond_A": 1.985, "bader_charge_e": -1.37}}, "mean_anion_shifts_from_fluorite_A": {"tetragonal_along_a": 0.366, "polar_along_c": 0.64, "antipolar_along_c": 0.621}}, "gap_eV": {"r²SCAN+rVV10": 3.81, "HSE06": 4.95}}}}, "easiest_uniform_route": {"r²SCAN+rVV10": "by the tetragonal structure", "r²SCAN": "by the tetragonal structure", "LDA": "by the tetragonal structure", "HSE06": "by the tetragonal structure"}, "lowest_free_path_found": {"search": "PET-MAD relaxed 8 paths, towards 2 reversed states. The one that was kept, by its r²SCAN+rVV10 top, began as the route by the tetragonal structure, taken as a moving front. It has 9 high summits in PET-MAD, of which r²SCAN+rVV10 refined 1.", "barrier_meV_per_formula_unit": {"r²SCAN+rVV10": 64.7, "r²SCAN": 62.9, "PBEsol": 61.7, "LDA": 62.5, "HSE06": 63.4}, "r²SCAN+rVV10": {"barrier_eV_per_cell": 2.07, "barrier_over_the_lowest_uniform_one": 0.64, "rows_of_oxygen_at_the_top": {"under a fifth of the way": 2, "on their way": 6, "over four fifths of the way": 0}}, "top": {"r²SCAN+rVV10": {"a_b_c_A": [5.195, 5.104, 5.052], "volume_per_cation_site_A3": 33.49, "by_element": {"B": {"coordination": 2.7, "bond_A": 1.352, "bader_charge_e": 2.41}, "Hf": {"coordination": 6.4, "bond_A": 2.124, "bader_charge_e": 2.73}, "Zr": {"coordination": 6.5, "bond_A": 2.139, "bader_charge_e": 2.69}, "O": {"coordination": 2.9, "bond_A": 1.991, "bader_charge_e": -1.38}}, "mean_anion_shifts_from_fluorite_A": {"tetragonal_along_a": 0.286, "polar_along_c": 0.039, "antipolar_along_c": 0.062}}, "gap_eV": {"r²SCAN+rVV10": 4.3, "HSE06": 5.43}}}, "changes": {"from": "Hf0.5Zr0.5O2, stress-free", "the barrier to uniform reversal by the tetragonal structure, in meV per formula unit": {"r²SCAN+rVV10": 39.0, "r²SCAN": 39.6, "PBEsol": 39.2, "LDA": 37.0, "HSE06": 43.2, "methods_agree_on_the_sign": "yes"}, "the barrier to uniform reversal across the cation planes, in meV per formula unit": {"r²SCAN+rVV10": 73.1, "r²SCAN": 66.9, "LDA": 80.4, "HSE06": 64.9, "methods_agree_on_the_sign": "yes among these, but there is no value in PBEsol"}, "the barrier on the lowest free path found, in meV per formula unit": {"methods_agree_on_the_sign": "no", "note": "The two paths lead to different reversed states, by different routes, which the methods can rank differently."}, "the polarisation that reverses by the tetragonal structure, in μC/cm²": {"r²SCAN+rVV10": -12.7, "r²SCAN": -12.9, "PBEsol": -13.5, "LDA": -15.0, "methods_agree_on_the_sign": "yes"}, "the polarisation that reverses across the cation planes, in μC/cm²": {"r²SCAN+rVV10": 11.8, "r²SCAN": 11.3, "PBEsol": 12.0, "LDA": 13.0, "methods_agree_on_the_sign": "yes"}}, "r²SCAN+rVV10_structure_at_the_top_by_the_tetragonal_structure": {"cell_A": [[10.424, 0.0, 0.0], [0.0, 10.217, 0.0], [0.0, 0.0, 10.052]], "fractional_positions": {"B": "0.9788 0.9239 0.0389; 0.2075 0.4061 0.2517; 0.4656 0.4007 0.5645; 0.4523 0.8675 0.7359", "Hf": "0.0133 0.0183 0.4953; 0.9948 0.2435 0.7572; 0.0230 0.5132 0.4966; 0.9982 0.7494 0.2539; 0.2533 0.2569 0.5103; 0.2551 0.7609 0.4863; 0.5038 0.2691 0.2668; 0.5050 0.2521 0.7775; 0.5155 0.5283 0.9967; 0.5116 0.7352 0.2886; 0.7439 0.0126 0.7606; 0.7534 0.2421 0.0100; 0.7612 0.2476 0.5040; 0.7524 0.7477 0.0028", "Zr": "0.9802 0.2410 0.2425; 0.0131 0.5180 0.0169; 0.0146 0.7571 0.7612; 0.2484 0.0259 0.2484; 0.2308 0.0128 0.7671; 0.2599 0.2449 0.0053; 0.2394 0.5014 0.7749; 0.2725 0.7446 0.0009; 0.5034 0.0023 0.0182; 0.4988 0.0170 0.5005; 0.7385 0.0042 0.2531; 0.7517 0.5053 0.2653; 0.7756 0.4990 0.7789; 0.7772 0.7536 0.4973", "O": "0.1406 0.1625 0.1404; 0.1031 0.1581 0.3844; 0.1409 0.1325 0.6245; 0.1143 0.1381 0.8739; 0.0942 0.4131 0.1737; 0.1833 0.4092 0.3867; 0.0954 0.3797 0.6341; 0.1467 0.3840 0.9060; 0.1264 0.6752 0.1171; 0.1071 0.6590 0.3912; 0.1611 0.6371 0.6339; 0.1115 0.6227 0.8771; 0.0547 0.9241 0.1405; 0.1493 0.9046 0.3834; 0.0824 0.8952 0.6401; 0.1621 0.8632 0.8760; 0.3955 0.1434 0.1339; 0.3498 0.1385 0.3825; 0.3896 0.1421 0.6343; 0.3588 0.1223 0.8827; 0.3167 0.3698 0.1915; 0.4356 0.3583 0.4417; 0.3496 0.3991 0.6411; 0.4005 0.3707 0.9099; 0.4110 0.6561 0.1204; 0.3758 0.6472 0.4038; 0.3631 0.6146 0.8723; 0.3206 0.9086 0.1079; 0.3939 0.8911 0.3848; 0.3420 0.8587 0.6546; 0.4234 0.8745 0.8691; 0.6333 0.1413 0.1347; 0.6020 0.1269 0.3792; 0.6426 0.1410 0.6339; 0.6023 0.1284 0.8859; 0.5747 0.4055 0.1477; 0.6691 0.3592 0.3729; 0.5726 0.4024 0.6401; 0.6487 0.3751 0.8918; 0.6471 0.6383 0.1367; 0.6389 0.6318 0.3992; 0.6343 0.6255 0.8734; 0.5747 0.8929 0.1620; 0.6464 0.8832 0.4072; 0.5611 0.9026 0.6698; 0.6728 0.9028 0.9152; 0.8720 0.1175 0.1327; 0.8573 0.1213 0.3828; 0.8949 0.1106 0.6339; 0.8456 0.1485 0.8679; 0.8449 0.3704 0.1328; 0.9151 0.3751 0.3928; 0.8319 0.3578 0.6483; 0.9063 0.3937 0.8833; 0.8909 0.6184 0.1397; 0.8764 0.6237 0.3813; 0.8950 0.6132 0.6332; 0.8757 0.6441 0.8876; 0.8267 0.8551 0.1563; 0.9007 0.8745 0.3992; 0.8219 0.8518 0.6706; 0.9268 0.8927 0.9254"}}, "notes_on_the_results": {"doubts": ["In PBEsol the band across the cation planes settled on another way than in r²SCAN+rVV10, so its top (182.5 meV per formula unit) isn't counted as this route's barrier."]}, "run_times": ["tighter r²SCAN+rVV10 relaxations of the phases in our DFT code, 12 runs (94 atoms): 70 to 303 s each on 8 vCPUs (AMD EPYC, Intel Xeon).", "one route's r²SCAN+rVV10 relaxations and elastic bands in our DFT code, with starts and steps from PET-MAD, 3 runs (94 atoms): 327 to 7,059 s each on 8 vCPUs (AMD EPYC, Intel Xeon).", "a search for paths with PET-MAD, and its r²SCAN+rVV10 saddles in our DFT code, 2 runs (94 atoms): 1,139 to 1,959 s each on 16 vCPUs (AMD EPYC).", "r²SCAN+rVV10 single points in our DFT code, with a search for lower electronic states and Bader charges (94 atoms): 1,143 s on 16 vCPUs (Intel Xeon 6975P-C).", "the phases, bands and saddle relaxed again in r²SCAN, in our DFT code, with steps from PET-MAD (94 atoms): 2,618 s on 8 vCPUs (AMD EPYC).", "tighter r²SCAN relaxations of the phases in our DFT code (94 atoms): 243 s on 8 vCPUs (AMD EPYC).", "r²SCAN single points in our DFT code, with a search for lower electronic states (94 atoms): 505 s on 16 vCPUs (AMD EPYC).", "the phases, bands and saddle relaxed again in PBEsol, in our DFT code, with steps from PET-MAD (94 atoms): 11,095 s on 8 vCPUs (AMD EPYC 9755).", "tighter PBEsol relaxations of the phases in our DFT code (94 atoms): 207 s on 8 vCPUs (Intel Xeon).", "PBEsol single points in our DFT code, with a search for lower electronic states (94 atoms): 126 s on 8 vCPUs (AMD EPYC).", "the phases, bands and saddle relaxed again in LDA, in our DFT code, with steps from PET-MAD (94 atoms): 5,497 s on 8 vCPUs (AMD EPYC 9755).", "tighter LDA relaxations of the phases in our DFT code (94 atoms): 135 s on 8 vCPUs (AMD EPYC).", "LDA single points in our DFT code, with a search for lower electronic states (94 atoms): 126 s on 16 vCPUs (AMD EPYC 9755).", "HSE06 single points in our DFT code, with a search for lower electronic states (94 atoms): 56 s on one H100.", "r²SCAN+rVV10 single points in our DFT code, with a search for lower electronic states and Berry phases (94 atoms): 1,123 s on 16 vCPUs (Intel Xeon).", "r²SCAN single points in our DFT code, with a search for lower electronic states and Berry phases (94 atoms): 969 s on 16 vCPUs (Intel Xeon).", "PBEsol single points in our DFT code, with a search for lower electronic states and Berry phases (94 atoms): 1,963 s on 8 vCPUs (Intel Xeon).", "LDA single points in our DFT code, with a search for lower electronic states and Berry phases (94 atoms): 290 s on 16 vCPUs (AMD EPYC).", "r²SCAN+rVV10 single points in our DFT code, with a search for lower electronic states, 2 runs (94 atoms): 138 to 196 s each on 16 vCPUs (Intel Xeon 6975P-C, Intel Xeon Platinum 8488C)."]}